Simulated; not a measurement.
{"formula": "TiNbN2", "space_group": "P4/mmm", "property": "electric field gradients and quadrupole couplings", "method": {"name": "r²SCAN", "program": "dft", "known_error": "In our tests on 74 crystals, 83 quadrupole couplings of various elements lay typically 10% from the measured ones, and within 25% four times in five, though small ones can be far off."}, "notes": ["The gradients are for atoms at rest. Vzz is the tensor's principal value of largest size. A coupling is the size of eQVzz/h, for the isotope's tabulated quadrupole moment Q (Stone, IAEA, INDC(NDS)-0833, 2021). A site's number counts its element's sites in the structure's order."], "caution": "Some of these results are doubtful; see the notes after them.", "values": {"sites": {"Ti": {"Vzz_1e21_V_per_m2": null}, "Nb": {"Vzz_1e21_V_per_m2": -1.31, "asymmetry": 0.0, "Vzz_axis": "along c (towards a neighbouring N)", "isotope": "93Nb", "quadrupole_coupling_size_MHz": 10.1, "highest_NQR_line_MHz": 1.69}, "N1": {"Vzz_1e21_V_per_m2": 0.42, "asymmetry": 0.0, "isotope": "14N", "quadrupole_coupling_size_MHz": 0.208, "highest_NQR_line_MHz": 0.156}, "N2": {"Vzz_1e21_V_per_m2": -0.66, "asymmetry": 0.0, "isotope": "14N", "quadrupole_coupling_size_MHz": 0.325, "highest_NQR_line_MHz": 0.244}}}, "structure": {"cell": {"a": 3.066, "c": 4.324}, "sites": [["Ti", "1a", 0, 0, 0], ["Nb", "1d", 0.5, 0.5, 0.5], ["N", "1b", 0, 0, 0.5], ["N", "1c", 0.5, 0.5, 0]], "relaxed_in": "r²SCAN", "starting_structure": "an ordered model of a disordered alloy, made by putting other elements into a structure from the Materials Project or the Crystallography Open Database and relaxing it with the learned potential PET-OMat"}, "ground_state": {"method": "r²SCAN", "program": "dft", "energy_above_hull_meV_per_atom": 119, "magnetic_order": "none"}, "notes_on_the_results": {"notes": ["In 10²¹ V/m², Vzz comes out as +0.06 (asymmetry 0.00) at Ti. That isn't given as a value, since it changes much with the k-points.", "By Löwdin's projections, Nb's d orbitals hold 3.87 electrons, and dxy + dx²−y² − (dxz + dyz)/2 − dz² is 0.00, with z along the axis of Vzz. These counts move charge from anions to cations, so they compare only between sites with like neighbours, and to about 0.03 electron. A positive imbalance makes Vzz more positive, but uneven p orbitals, which aren't counted, often outweigh it.", "At N1 and N2, a coarser mesh of k-points may change the gradient by up to a quarter, or by 0.04 × 10²¹ V/m² where it is small.", "The remaining notes are on the crystal's structure and ground state.", "Another structure of this formula, one from the Materials Project in space group R-3m, lies 20 meV per atom below the crystal."]}, "run_times": {"this_property": ["r²SCAN single point with electric field gradients (4 atoms, 23,328 k-points): 8 s on 16 vCPUs (AMD EPYC).", "r²SCAN single point with electric field gradients (4 atoms, 9,386 k-points): 12 s on 4 vCPUs (AMD EPYC).", "r²SCAN single point (4 atoms, 4,950 k-points): 10 s on 4 vCPUs (AMD EPYC).", "Together these used 3.6 vCPU-minutes."]}}